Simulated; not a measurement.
{"formula": "C10H15NO2", "space_group": "P-1", "property": "orbital make-up of the electronic states", "method": {"name": "r²SCAN+rVV10, with Löwdin's projections of the states", "program": "our DFT code", "known_error": "In our tests on 61 crystals, our DFT code and VASP agreed within 0.05 eV on a centre and 1 point on a share nine times in ten, but another choice of orbitals often changes a share by 10 to 60% of itself, and typically moves a centre by 0.1 eV, or by 0.3 for an early metal's d and 0.7 for a metal's p."}, "notes": ["Our DFT code projects the states on free atoms' orbitals, made orthogonal by Löwdin's method, and our own script averages over energy, so counts and shares are approximate.", "A shell's centre is the mean energy of the middle 80% of its filled states, over all its element's atoms, and its marks are the means around their 10% and 90% points. Its count includes its share of the bonds, so a formally empty shell has one too.", "Energies are from the valence-band top, and states are counted down to −12 eV. A shell may have gaps between its marks, so its centre is a mean and needn't be a level. Weight in a distant band can pull a mark far out, and the centre too.", "The shares of the highest filled and the lowest empty state are means over any states that are degenerate with them. Those within 0.3 eV can differ, since a flatter band nearby can outweigh that state.", "The rest of the states lies in shells that aren't named, such as most elements' outer s, or in no orbital, as between the atoms.", "The remaining notes are on the crystal's structure and ground state.", "In a crystal of molecules, the gap in r²SCAN+rVV10 was typically 35 to 45% narrower than by G₀W₀ in our tests."], "caution": "Some of these results are doubtful; see the notes after them.", "values": {"filled_shells": {"C 2p": {"electrons_per_atom": 2.9, "centre_eV": -5.13, "lower_mark_eV": -8.9, "upper_mark_eV": -2.3}, "H 1s": {"electrons_per_atom": 0.7, "centre_eV": -5.27, "lower_mark_eV": -9.4, "upper_mark_eV": -3.0}, "O 2p": {"electrons_per_atom": 4.3, "centre_eV": -4.19, "lower_mark_eV": -9.1, "upper_mark_eV": -1.2}, "N 2p": {"electrons_per_atom": 2.2, "centre_eV": -7.56, "lower_mark_eV": -10.6, "upper_mark_eV": -2.7}}, "shares_within_0.3_eV_of_the_valence_band_top_percent": {"C 2p": 52, "O 2p": 33, "N 2p": 9, "H 1s": 4, "the rest": 2}, "shares_within_0.3_eV_of_the_conduction_band_bottom_percent": {"C 2p": 53, "N 2p": 21, "O 2p": 16, "H 1s": 5, "the rest": 5}, "shares_of_the_highest_filled_state_percent": {"C 2p": 52, "O 2p": 34, "N 2p": 8, "H 1s": 3, "the rest": 2}, "shares_of_the_lowest_empty_state_percent": {"C 2p": 50, "N 2p": 23, "O 2p": 17, "H 1s": 5, "the rest": 5}}, "structure": {"cell": {"a": 6.839, "b": 8.54, "c": 8.847, "alpha": 70.29, "beta": 72.46, "gamma": 80.49}, "sites": [["C", "2i", 0.0197, 0.2424, 0.1299], ["C", "2i", 0.0437, 0.9066, 0.7161], ["C", "2i", 0.072, 0.7535, 0.0048], ["C", "2i", 0.2628, 0.8265, 0.973], ["C", "2i", 0.2767, 0.6496, 0.2543], ["C", "2i", 0.2745, 0.9229, 0.6667], ["C", "2i", 0.3186, 0.6796, 0.4007], ["C", "2i", 0.3387, 0.9528, 0.8053], ["C", "2i", 0.3495, 0.4733, 0.2466], ["C", "2i", 0.3627, 0.7781, 0.0924], ["H", "2i", -0.0045, 0.8915, 0.615], ["H", "2i", 0.0331, 0.6419, 0.8369], ["H", "2i", 0.0363, 0.9788, 0.2596], ["H", "2i", 0.1865, 0.2427, 0.0816], ["H", "2i", 0.2433, 0.5903, 0.5174], ["H", "2i", 0.2631, 0.806, 0.404], ["H", "2i", 0.2772, 0.3826, 0.364], ["H", "2i", 0.2756, 0.0775, 0.8127], ["H", "2i", 0.3134, 0.4517, 0.1435], ["H", "2i", 0.3181, 0.0265, 0.5524], ["H", "2i", 0.3568, 0.8095, 0.6408], ["H", "2i", 0.4842, 0.6648, 0.3862], ["H", "2i", 0.5058, 0.9536, 0.7761], ["H", "2i", 0.5081, 0.8257, 0.0744], ["H", "2i", 0.5161, 0.4575, 0.2263], ["O", "2i", 0.0512, 0.6708, 0.2912], ["O", "2i", 0.1925, 0.3913, 0.7944], ["N", "2i", 0.0253, 0.326, 0.8419]], "relaxed_in": "r²SCAN+rVV10", "starting_structure": "a measured one from the Crystallography Open Database"}, "ground_state": {"method": "r²SCAN+rVV10", "program": "our DFT code", "energy_above_hull_meV_per_atom": 249, "magnetic_order": "none"}, "notes_on_the_results": {"notes": ["What a shell has below the lowest energy that is counted, as in the 2s bands of N, O and F, is left out, so its count can be short. That limit may run through a band here, so the marks and centres of N 2p may depend on it."]}, "run_times": {"this_property": ["Our DFT code, r²SCAN+rVV10 single point with density of states (56 atoms, 36 k-points, 441-point k-mesh for the density of states): 2.2 min on 16 vCPUs (Intel Xeon)."]}}